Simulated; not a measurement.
{"formula": "NaZnF3", "space_group": "Pnma", "property": "lattice thermal conductivity", "of": {"temperature_K": 600}, "method": {"name": "the phonons' Boltzmann equation with three-phonon, four-phonon and isotope scattering, and wave-like tunnelling between branches, on forces from r²SCAN", "program": "The DFT code, phono3py 4.13 and FourPhonon 1.3, with our own scripts for the force constants", "known_error": "In our tests near 300 K, some in PBEsol, crystals that were too anharmonic for this method or had imaginary modes came out at 0.3 to 4 times the measured value."}, "notes": ["An element's sites are numbered in the order in which the structure lists them.", "Wavevectors q are in the reciprocal axes of the conventional cell.", "The remaining notes are on the crystal's structure and ground state.", "The gap of a halide in r²SCAN is typically 25 to 35% too narrow, by our tests."], "caution": "Some of these results are doubtful; see the notes after them.", "structure": {"cell": {"a": 5.584, "b": 7.719, "c": 5.364}, "sites": [["Na", "4c", 0.0613, 0.25, 0.4821], ["Zn", "4a", 0, 0, 0], ["F", "4c", 0.4606, 0.25, 0.6087], ["F", "8d", 0.1997, 0.5568, 0.6954]], "relaxed_in": "r²SCAN", "starting_structure": "a measured one from the Crystallography Open Database"}, "values": {"conductivity_W_per_m_K": null}, "ground_state": {"method": "r²SCAN", "program": "dft", "energy_above_hull_meV_per_atom": 0, "magnetic_order": "none"}, "notes_on_the_results": {"notes": ["The conductivity isn't settled, since in displacements as large as thermal motion's at 600 K the cubic forces are 35.7% of the harmonic ones, and we trust force constants of the lattice at rest only up to 30%. The fitted force constants give no imaginary phonon.", "Its phonons' widths are on average 17.9% of their frequencies, counting none as over 100%, where we trust this perturbation theory only up to 8%. Without four-phonon scattering, whose calculated rates are unsure once they are so high, the mean width would be 8.9%. The solution itself came to 1.49 W/(m K), as a mean over directions. That and the figures below may be far off, and count as no values. In our tests, crystals that were too anharmonic mostly came out at 0.4 to 0.9 times their measured conductivities, but CuI at 4 times. The force constants were fitted to the forces in 70 randomly displaced supercells, with Born charges found by perturbation theory with r²SCAN.", "By direction, the solution came to 1.46 W/(m K) along a, 1.51 along b and 1.51 along c.", "The heat capacity is 3.47 MJ/(m³ K). In displacements as large as classical thermal motion's, the cubic forces are 36% of the harmonic ones. The strongest bonds set that figure, which says little of a loosely held atom. Over all the modes, most of which carry little heat, the phonons' widths are on average 17.9% of their frequencies, and would be 8.9% without four-phonon scattering. Four-phonon collisions make 34% of the scattering of those that carry the heat.", "Half of the heat is carried by phonons below 62 cm⁻¹, and nine tenths below 343, in a spectrum that reaches 507. Half is carried by free paths of over 2.7 nm, in modes that hold 0.82% of the heat capacity. Half is carried by phonons that are faster than 2.6 km/s, and half by those that live longer than 1.1 ps. These medians follow whichever modes still carry the heat, so more scattering can raise them.", "By frequency, in steps of 50 cm⁻¹ from zero, the shares of the heat are 40, 25, 6, 7, 4, 3, 6 and 7%, with 2% above 400. By branch, counted from the lowest at each wavevector, the first 6 carry 24, 19, 19, 2, 1 and 0%, and the other 54 together 35%.", "These are the 8 modes with the largest shares of the heat on this mesh of 315 wavevectors, each with its number of equivalent wavevectors, its frequency, speed and lifetime, and their joint share: branch 1 at q = (0, 0, 1/9), ×2, 18 cm⁻¹, 2.6 km/s, 24 ps, 4.3%; branch 3 at q = (1/7, 0, 0), ×2, 50 cm⁻¹, 5.7 km/s, 2.7 ps, 3.2%; branch 3 at q = (0, 1/5, 0), ×2, 47 cm⁻¹, 5.3 km/s, 3.0 ps, 3.1%; branch 3 at q = (0, 0, 1/9), ×2, 36 cm⁻¹, 5.0 km/s, 4.1 ps, 2.8%; branch 3 at q = (1/7, 1/5, 0), ×4, 66 cm⁻¹, 5.1 km/s, 1.6 ps, 2.5%; branch 1 at q = (0, 1/5, 0), ×2, 23 cm⁻¹, 2.6 km/s, 10 ps, 2.5%; branch 3 at q = (1/7, 0, 1/9), ×4, 62 cm⁻¹, 5.4 km/s, 1.4 ps, 2.3%; branch 1 at q = (0, 1/5, 1/9), ×4, 32 cm⁻¹, 2.8 km/s, 5.1 ps, 2.3%. The modes nearest Γ also stand for the longer waves that the mesh misses, so their shares, and those of the lowest frequencies, depend on the mesh. The four-phonon rates are sampled at random, so the lifetime and share of a mode that is scattered mostly that way can be far off.", "It would be 28% higher without four-phonon scattering, the same with one isotope of each element, and the same by relaxation times, which treat every collision as resisting the flow. Tunnelling between modes gives 58% of it, or 0.87 W/(m K), which is left out of the shares of the heat above. Our own correction for the longest sound waves, which phono3py's mesh samples poorly, gives 6% of the conductivity. In grains of 100 nm, whose walls scatter every phonon, it is 1.44 W/(m K), or 97% as much. That includes 0.87 W/(m K) of tunnelling, which was calculated again with the walls' scattering added to the modes' widths. Of the heat in those grains, tunnelling aside, half is carried below 66 cm⁻¹ and nine tenths below 353, and the lowest three branches carry 59%. With tunnelling, the conductivity within such a grain is 1.42 W/(m K) along a, 1.46 along b and 1.45 along c. Tunnelling isn't calculated again for the mean values without four-phonon scattering and with one isotope of each element, but is held at 0.87 W/(m K).", "By the fitted force constants, the lowest optical mode at Γ is 72 cm⁻¹, with 47% of its kinetic energy on F (45% on F2), 38% on Zn and 15% on Na; and the lowest mode of the waves that double the cell, at q = (0, 1/2, 0), is 53 cm⁻¹, moving the atoms mostly along c, with 45% of its kinetic energy on Zn, 40% on F (31% on F2) and 15% on Na. A mode can be low because its atoms are heavy, so these shares needn't show which atom is held most loosely.", "At 600 K its phonons are strongly damped. Heat then also shifts their frequencies, which is left out, and can change the value by a third or more.", "A separate calculation of its harmonic spectrum, by frozen waves, found no imaginary mode at its own wavevectors."]}, "run_times": {"this_property": ["Drawing of randomly displaced supercells: 2 s on 4 vCPUs (AMD EPYC).", "r²SCAN single point, 68 runs: from 7 s (60 atoms, 2×2×2 k-mesh) to 19 s (100 atoms, 2×2×2 k-mesh) on 16 vCPUs (AMD EPYC), summing to 13 min.", "r²SCAN single point, 6 runs (60 atoms, 6 k-points): 17 to 20 s each on 4 vCPUs (AMD EPYC), summing to 1.8 min.", "r²SCAN DFPT permittivity and Born charges with their ground state (20 atoms, 36 k-points, further k-points of its own for the field's response): 25 s on 16 vCPUs (AMD EPYC).", "phono3py and FourPhonon, phonon Boltzmann transport with three-phonon scattering and randomly sampled four-phonon processes, after a fit of force constants to given forces (20 atoms, 315 three-phonon q-points): 4.5 min on 16 vCPUs (Intel Xeon).", "Together these used 4.8 vCPU-hours."]}}